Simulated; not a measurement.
{"formula": "Co2RhAl3", "space_group": "P4/mmm", "property": "magnetic ordering temperature, exchange couplings and magnons", "method": {"name": "r²SCAN linear response, with a classical Monte Carlo", "program": "The DFT code and UppASD 6.0.2"}, "notes": ["The spins are turned slightly, with all the electrons free to relax, and the energy is mapped on E = −Σ J e·e over pairs of unit vectors, so a positive J favours parallel spins.", "The model leaves out anisotropy, which can hold a collinear order against a small gain.", "The Curie–Weiss temperature is much rougher than an ordering temperature, and can have the wrong sign where couplings compete.", "A coupling's neighbours are the number of such pairs that an atom of its first site has, on average.", "The remaining notes are on the crystal's structure and ground state.", "r²SCAN puts the magnetic metals Cr, Fe and Co too low in energy beside many of their compounds, so one that has been made can seem unstable, most of all where that element is among its competing phases.", "r²SCAN can give a metal moments that are too large, or that the real one lacks, and can choose the wrong order."], "caution": "Some of these results are doubtful; see the notes after them.", "values": {"neel_temperature_K": null, "mean_field_temperature_K": null, "curie_weiss_temperature_K": 46, "model_keeps_the_order": false, "magnon_bandwidth_meV": null, "mean_spins_with_what_they_induce_μB": {"Co": 0.43}, "chief_couplings": [{"pair": "Co–Co", "distance_Å": 2.76, "neighbours": 1, "spins": "opposed", "J_meV": 4.48}, {"pair": "Co–Co", "distance_Å": 2.9, "neighbours": 4, "spins": "parallel", "J_meV": 4.53}, {"pair": "Co–Co", "distance_Å": 4.01, "neighbours": 4, "spins": "opposed", "J_meV": -6.74}, {"pair": "Co–Co", "distance_Å": 4.1, "neighbours": 4, "spins": "parallel", "J_meV": -4.32}, {"pair": "Co–Co", "distance_Å": 5.8, "neighbours": 4, "spins": "parallel", "J_meV": 7.85}, {"pair": "Co–Co", "distance_Å": 5.8, "neighbours": 1, "spins": "opposed", "J_meV": 0.0}, {"pair": "Co–Co", "distance_Å": 6.49, "neighbours": 8, "spins": "parallel", "J_meV": -0.88}, {"pair": "Co–Co", "distance_Å": 6.49, "neighbours": 4, "spins": "opposed", "J_meV": -0.58}, {"pair": "Co–Co", "distance_Å": 8.7, "neighbours": 4, "spins": "parallel", "J_meV": 2.46}, {"pair": "Co–Co", "distance_Å": 8.7, "neighbours": 8, "spins": "opposed", "J_meV": 0.17}]}, "structure": {"cell": {"a": 2.901, "c": 8.567}, "sites": [["Co", "2g", 0, 0, 0.3388], ["Rh", "1a", 0, 0, 0], ["Al", "1d", 0.5, 0.5, 0.5], ["Al", "2h", 0.5, 0.5, 0.1791]], "relaxed_in": "r²SCAN", "starting_structure": "a calculated one from the Alexandria database"}, "ground_state": {"method": "r²SCAN", "program": "dft", "energy_above_hull_meV_per_atom": 8, "magnetic_order": "antiferromagnetic"}, "notes_on_the_results": {"notes": ["In this calculation it is a metal.", "All of one atom's couplings add up to: Co +52.6 meV. In such a sum each counts as positive where it favours this order. The model fades them out between 12 and 24 Å, and each sum is of the faded ones, though the chief couplings are given whole. In the model, parallel spins lie 20 meV per spin above this order, with the structure held.", "Cooled in UppASD, the model ends in another collinear order, 4.8 meV per spin below this order. That gain is 15.5% of the cooled state's energy. In that state the Co–Co pairs at 4.01 Å that are opposed in this order have a mean cosine of 0.00, and the Co–Co pairs at 4.10 Å that are parallel in this order have a mean cosine of −1.00.", "In a classical Monte Carlo (UppASD) the cooled state orders at 168 K, against 241 K in mean field. Since that state isn't the collinear order that was calculated, neither of its temperatures is given as a value. Couplings from small turns may not hold so far from the calculated order, so they suggest only that turning some spins would lower it. In one direction its order has next to no stiffness, since its layers or chains are hardly coupled or since couplings cancel, and a lone layer or chain of such spins never quite orders. So the Monte Carlo's figure is only an estimate: the temperature at which the order spreads across the finite sample that was simulated, or across one of its layers. Whether and where the real crystal orders would depend on its anisotropy and on quantum fluctuations, which are left out.", "The response is on a k-mesh of 1,152 points, with a smearing of 0.1 eV.", "A metal's distant couplings converge slowly. In our test on 142 metals of up to 16 atoms, by the force theorem, a k-mesh 1.5 times as fine, with the couplings faded out by 36 Å, changed the mean-field temperature by a median 1%. It changed those stiffnesses and magnon speeds that we would give as values by a median 3%, and one in ten by over 14%, and it reversed the order's stability against small turns in 9 of the metals."]}, "run_times": {"this_property": ["r²SCAN single point (6 atoms, 196 k-points, spin-polarised, light settings): 9 s on 4 vCPUs (AMD EPYC).", "r²SCAN single point with exchange couplings (6 atoms, 1,152 k-points, spin-polarised): 6.2 min on 4 vCPUs (Intel Xeon).", "UppASD, classical Heisenberg Monte Carlo temperature scan with the model's ground state (2 spins and 1,606 couplings per cell, supercells of some thousands of spins): 15 min on 4 vCPUs (AMD EPYC).", "Together these used 84 vCPU-minutes."]}}